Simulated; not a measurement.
{"material": "amorphous Ge₀.₆Al₀.₄O₁.₃₁N₀.₃₃ on 4H-SiC", "family": "amorphous insulators on GaN and silicon carbide", "design": {"channel": "4H-SiC", "host": "Ge", "guest": "Al", "share": 0.4, "nitrogen": 0.2}, "what": "one cell of amorphous Ge₀.₆Al₀.₄O₁.₃₁N₀.₃₃", "formula": "Al18Ge27N14O60", "method": "Quenched from the melt with the learned potential PET-MAD, which also gave the vibrations, and relaxed with its cell in r²SCAN (our DFT code). The gap with vibrations is from one snapshot, so its difference from the gap at rest is noisy. A gap is at Γ. It passes over one filled level for every 20 anions, and up to as many empty ones that are spread over fewer than ten atoms. The optical permittivity is from r²SCAN in VASP.", "check_against_measurements": {"summary": "Barriers for holes were compared with 18 photoemission values from three groups, mostly of simple oxides on GaN. A change of insulator within one group's values was 0.63 eV off, against 1.03 eV for predicting no change, but among the metal oxides alone it was hardly better than predicting no change. Barriers for electrons failed the same check (1.6 eV off, no better than no change), and oxynitrides, the interface's own dipole and the other properties are unchecked.", "properties": {"barrier for holes": {"bar": "missed, with an error in a change of 0.63 eV, where 0.5 was allowed and predicting no change gives 1.03", "least_change_taken_as_resolved": "0.65 eV"}}, "failed": {"barrier for electrons": "an error in a change of 1.63 eV, against a bar of 0.50 and 1.60 for predicting no change"}}, "known_limit": "Against 12 measured cases on GaN and SiC, ten of this method's conduction edges were within about 0.8 eV, as often high as low. MgO's was about 3 eV too low, and that of an oxide of Al and Ti 1.5 eV too high. So a change in the barrier for electrons between insulators was no better than predicting none.", "caveats": ["By our own rule, a cell is partly crystallised if its cations' strongest Bragg peak is over half a perfect crystal's. Glassy ones have 0.15 to 0.4 of it, and some lie between.", "The hybrid's gaps of these glasses can miss those of real films by about 2 eV either way. Silica's is 9.9 eV against a measured 8.9 (Afanas'ev and Stesmans, 2000), and MgO's barriers on GaN are 2.3 eV for holes and 0.1 for electrons, against a measured 1.2 and 2.8 (Supardan and colleagues, 2019)."], "quench_ps": 14.4, "partly_crystallised": false, "density_g_cm3": 3.512, "optical_permittivity_zz": 2.87, "gap_ev": {"r2scan": 2.982, "hse06": 4.013, "dielectric_dependent_pbe0": 5.758, "dielectric_dependent_pbe0_with_vibrations": 5.596}, "cations": {"Al": {"anions_around": 4.333, "median_bond_angstrom": 1.823}, "Ge": {"anions_around": 4.148, "median_bond_angstrom": 1.799}}, "largest_force_left_ev_angstrom": 0.045, "structure_from_learned_potential": {"lattice_angstrom": [[11.936, 0.0, 0.0], [0.0, 11.936, 0.0], [0.0, 0.0, 11.936]], "sites_fractional": [["O", 0.3486, 0.7102, 0.6608], ["O", 0.0831, 0.1264, 0.5976], ["O", 0.7105, 0.2805, 0.5141], ["O", 0.2222, 0.3016, 0.6743], ["Ge", 0.2338, 0.6204, 0.1325], ["Ge", 0.975, 0.414, 0.4473], ["Al", 0.3779, 0.5721, 0.6835], ["Ge", 0.1619, 0.194, 0.124], ["O", 0.2389, 0.0641, 0.4308], ["O", 0.316, 0.4941, 0.5681], ["O", 0.2565, 0.1013, 0.8108], ["Ge", 0.3897, 0.0728, 0.0469], ["Ge", 0.6142, 0.605, 0.4368], ["N", 0.4511, 0.2796, 0.7821], ["Al", 0.137, 0.0885, 0.9192], ["Ge", 0.3629, 0.7943, 0.9772], ["Al", 0.4875, 0.2859, 0.9327], ["O", 0.0881, 0.5535, 0.1367], ["O", 0.2016, 0.772, 0.4796], ["Al", 0.7353, 0.9532, 0.386], ["O", 0.042, 0.9412, 0.3811], ["Al", 0.4504, 0.4534, 0.5089], ["O", 0.3757, 0.9491, 0.9541], ["Al", 0.5678, 0.7376, 0.0554], ["O", 0.4015, 0.3797, 0.0065], ["O", 0.4952, 0.1605, 0.0067], ["Al", 0.5281, 0.4161, 0.7624], ["Ge", 0.3839, 0.5188, 0.9727], ["O", 0.6321, 0.2158, 0.2315], ["O", 0.9248, 0.2778, 0.4249], ["O", 0.7138, 0.6529, 0.3496], ["O", 0.4133, 0.8987, 0.5332], ["O", 0.6001, 0.8108, 0.932], ["Al", 0.4684, 0.0225, 0.6155], ["O", 0.012, 0.7225, 0.9791], ["O", 0.6867, 0.1849, 0.8252], ["N", 0.4672, 0.7858, 0.321], ["O", 0.0806, 0.3712, 0.9322], ["O", 0.6981, 0.9568, 0.7561], ["Ge", 0.5217, 0.8247, 0.4549], ["Ge", 0.7456, 0.4137, 0.5829], ["Ge", 0.8356, 0.1902, 0.5012], ["O", 0.6919, 0.4011, 0.7187], ["Ge", 0.9736, 0.1029, 0.6884], ["N", 0.8858, 0.4734, 0.5641], ["O", 0.5634, 0.7052, 0.5302], ["O", 0.4494, 0.9611, 0.7458], ["O", 0.1181, 0.9414, 0.8883], ["Ge", 0.972, 0.4893, 0.694], ["N", 0.4283, 0.0294, 0.1909], ["Ge", 0.2907, 0.816, 0.5855], ["Al", 0.1902, 0.4217, 0.5958], ["Ge", 0.1629, 0.0035, 0.3276], ["N", 0.6849, 0.0012, 0.2346], ["O", 0.9099, 0.5725, 0.7981], ["O", 0.0237, 0.1587, 0.8274], ["O", 0.8531, 0.6214, 0.1647], ["O", 0.9639, 0.96, 0.7095], ["Ge", 0.5504, 0.0918, 0.2568], ["Al", 0.4389, 0.6306, 0.2559], ["O", 0.4019, 0.5136, 0.8202], ["Ge", 0.9383, 0.705, 0.8541], ["O", 0.0425, 0.1385, 0.0334], ["Ge", 0.7612, 0.1444, 0.2581], ["O", 0.9497, 0.4879, 0.3239], ["O", 0.2287, 0.7494, 0.0427], ["N", 0.1632, 0.3332, 0.1686], ["O", 0.5972, 0.3863, 0.8995], ["O", 0.3767, 0.5641, 0.1275], ["Ge", 0.3311, 0.2228, 0.7243], ["O", 0.5239, 0.1083, 0.3983], ["N", 0.0378, 0.7294, 0.2914], ["O", 0.0648, 0.7575, 0.7822], ["Ge", 0.3907, 0.8864, 0.2368], ["Al", 0.5699, 0.2099, 0.4966], ["O", 0.3497, 0.119, 0.6126], ["O", 0.7655, 0.9679, 0.9882], ["Al", 0.7211, 0.3194, 0.8505], ["O", 0.5048, 0.5049, 0.6429], ["O", 0.8284, 0.8434, 0.3717], ["N", 0.2389, 0.8874, 0.2628], ["O", 0.577, 0.63, 0.1635], ["O", 0.8133, 0.7743, 0.8446], ["Ge", 0.7667, 0.9213, 0.1263], ["Al", 0.1331, 0.7901, 0.9259], ["O", 0.279, 0.8078, 0.8515], ["Ge", 0.7152, 0.8816, 0.8763], ["Al", 0.0851, 0.8961, 0.7416], ["Al", 0.9683, 0.0761, 0.146], ["Al", 0.7007, 0.0967, 0.7152], ["O", 0.8672, 0.1771, 0.1688], ["N", 0.7917, 0.0946, 0.3982], ["N", 0.273, 0.6488, 0.2757], ["Ge", 0.971, 0.2972, 0.8696], ["Al", 0.2123, 0.0684, 0.5728], ["O", 0.2278, 0.5313, 0.9945], ["N", 0.2476, 0.1146, 0.0332], ["Ge", 0.3162, 0.9557, 0.7991], ["N", 0.2194, 0.9278, 0.6649], ["N", 0.8384, 0.1457, 0.6437], ["O", 0.6268, 0.9195, 0.4741], ["O", 0.4382, 0.811, 0.1094], ["O", 0.1147, 0.404, 0.4737], ["Al", 0.7191, 0.6606, 0.2067], ["Ge", 0.1349, 0.4229, 0.0567], ["O", 0.9601, 0.3475, 0.7331], ["O", 0.1109, 0.5196, 0.6739], ["O", 0.0982, 0.1009, 0.2319], ["Ge", 0.1864, 0.7552, 0.3331], ["O", 0.6533, 0.4795, 0.493], ["O", 0.6994, 0.7889, 0.1305], ["Ge", 0.9767, 0.5997, 0.2355], ["Ge", 0.9513, 0.8577, 0.2983], ["O", 0.5867, 0.1113, 0.6114], ["O", 0.483, 0.5482, 0.3817], ["O", 0.8444, 0.3255, 0.9294], ["O", 0.4743, 0.315, 0.4989], ["O", 0.4465, 0.6694, 0.9596], ["N", 0.9144, 0.9337, 0.1692]]}, "structure_after_r2scan": {"lattice_angstrom": [[11.825, -0.091, -0.044], [-0.091, 11.982, 0.153], [-0.044, 0.153, 12.026]], "sites_fractional": [["O", 0.3493, 0.7101, 0.6647], ["O", 0.0825, 0.125, 0.5953], ["O", 0.7084, 0.2798, 0.5063], ["O", 0.2183, 0.3007, 0.6757], ["Ge", 0.2342, 0.6188, 0.136], ["Ge", 0.9746, 0.4174, 0.4486], ["Al", 0.3801, 0.5726, 0.6903], ["Ge", 0.1679, 0.1963, 0.1168], ["O", 0.2399, 0.0626, 0.4313], ["O", 0.3184, 0.4955, 0.5757], ["O", 0.2536, 0.0985, 0.8082], ["Ge", 0.3916, 0.0707, 0.0449], ["Ge", 0.6151, 0.6077, 0.4411], ["N", 0.4456, 0.2802, 0.7875], ["Al", 0.1377, 0.0871, 0.9163], ["Ge", 0.3613, 0.7938, 0.9805], ["Al", 0.4848, 0.286, 0.9368], ["O", 0.088, 0.5523, 0.1393], ["O", 0.2043, 0.7707, 0.4795], ["Al", 0.7388, 0.9559, 0.3778], ["O", 0.0428, 0.9414, 0.3766], ["Al", 0.4538, 0.4547, 0.5178], ["O", 0.3705, 0.9482, 0.9563], ["Al", 0.5662, 0.7402, 0.0615], ["O", 0.4052, 0.3797, 0.0124], ["O", 0.5008, 0.1589, 0.008], ["Al", 0.5298, 0.4133, 0.7655], ["Ge", 0.3838, 0.5185, 0.9783], ["O", 0.6398, 0.2205, 0.2178], ["O", 0.926, 0.2817, 0.4239], ["O", 0.7196, 0.6462, 0.3538], ["O", 0.4163, 0.8993, 0.5374], ["O", 0.5957, 0.8134, 0.9366], ["Al", 0.4647, 0.0218, 0.6213], ["O", 0.0097, 0.7134, 0.9763], ["O", 0.6883, 0.1751, 0.8201], ["N", 0.4699, 0.7874, 0.3252], ["O", 0.0767, 0.3778, 0.9294], ["O", 0.695, 0.9516, 0.7517], ["Ge", 0.5245, 0.8278, 0.4572], ["Ge", 0.7432, 0.4077, 0.5815], ["Ge", 0.8345, 0.1904, 0.4954], ["O", 0.6907, 0.3906, 0.7165], ["Ge", 0.9726, 0.1056, 0.6873], ["N", 0.8838, 0.4706, 0.5633], ["O", 0.5705, 0.7087, 0.5324], ["O", 0.4457, 0.9605, 0.7509], ["O", 0.1207, 0.9388, 0.8865], ["Ge", 0.9683, 0.4884, 0.6941], ["N", 0.4304, 0.0299, 0.189], ["Ge", 0.2903, 0.8151, 0.5878], ["Al", 0.1898, 0.4242, 0.6003], ["Ge", 0.1672, 0.0033, 0.3256], ["N", 0.6889, 0.0073, 0.2277], ["O", 0.9027, 0.5722, 0.7921], ["O", 0.0246, 0.1594, 0.8244], ["O", 0.8522, 0.6277, 0.1659], ["O", 0.9598, 0.9636, 0.7153], ["Ge", 0.5545, 0.0982, 0.2486], ["Al", 0.438, 0.63, 0.2602], ["O", 0.4035, 0.5145, 0.8273], ["Ge", 0.933, 0.7007, 0.8526], ["O", 0.0457, 0.1403, 0.0275], ["Ge", 0.768, 0.1491, 0.2509], ["O", 0.9483, 0.4897, 0.3239], ["O", 0.2259, 0.7484, 0.0453], ["N", 0.1627, 0.3324, 0.1641], ["O", 0.6008, 0.3786, 0.8991], ["O", 0.3744, 0.5582, 0.1341], ["Ge", 0.3279, 0.2213, 0.7247], ["O", 0.5263, 0.1198, 0.3874], ["N", 0.0394, 0.7307, 0.2896], ["O", 0.0592, 0.7578, 0.7817], ["Ge", 0.3944, 0.8866, 0.2381], ["Al", 0.5652, 0.2111, 0.4938], ["O", 0.348, 0.1193, 0.6142], ["O", 0.767, 0.9669, 0.982], ["Al", 0.7205, 0.3085, 0.8484], ["O", 0.5072, 0.5071, 0.6511], ["O", 0.8269, 0.8437, 0.3615], ["N", 0.242, 0.8886, 0.2646], ["O", 0.5753, 0.6329, 0.1711], ["O", 0.8067, 0.7692, 0.8486], ["Ge", 0.7674, 0.9253, 0.1221], ["Al", 0.1311, 0.7854, 0.9252], ["O", 0.2775, 0.8039, 0.8538], ["Ge", 0.7122, 0.8796, 0.8749], ["Al", 0.0808, 0.8962, 0.7409], ["Al", 0.9739, 0.0778, 0.1423], ["Al", 0.7005, 0.0921, 0.71], ["O", 0.8779, 0.1812, 0.1655], ["N", 0.7974, 0.0968, 0.3909], ["N", 0.2745, 0.6518, 0.276], ["Ge", 0.9704, 0.2934, 0.8715], ["Al", 0.2109, 0.0666, 0.5713], ["O", 0.2271, 0.5337, 0.9947], ["N", 0.2518, 0.1198, 0.026], ["Ge", 0.3105, 0.953, 0.8017], ["N", 0.217, 0.9252, 0.6639], ["N", 0.8369, 0.1456, 0.6378], ["O", 0.6307, 0.9247, 0.4678], ["O", 0.4369, 0.8114, 0.1127], ["O", 0.1155, 0.4115, 0.477], ["Al", 0.7194, 0.6648, 0.2125], ["Ge", 0.1325, 0.4252, 0.0546], ["O", 0.9537, 0.3471, 0.7363], ["O", 0.1093, 0.5186, 0.6772], ["O", 0.1068, 0.0989, 0.2246], ["Ge", 0.1889, 0.7556, 0.3335], ["O", 0.6448, 0.4794, 0.5005], ["O", 0.6977, 0.7931, 0.1347], ["Ge", 0.9771, 0.6021, 0.2352], ["Ge", 0.9534, 0.8581, 0.2924], ["O", 0.5847, 0.1087, 0.6069], ["O", 0.4806, 0.5521, 0.3895], ["O", 0.8425, 0.3137, 0.9314], ["O", 0.4716, 0.3155, 0.509], ["O", 0.4443, 0.6694, 0.9683], ["N", 0.9173, 0.9359, 0.1634]]}, "run_times": ["r²SCAN and HSE06 on the channel's crystal in our DFT code (8 atoms): 8 s on 16 vCPUs (Intel Xeon).", "melt, quench and vibrations of the glass with PET-MAD, 6 runs (119 atoms): 2,184 to 2,567 s each on 4 vCPUs (AMD EPYC).", "r²SCAN relaxation of the glass in our DFT code, 6 runs (119 atoms): 237 to 521 s each on 16 vCPUs (Intel Xeon).", "levels of the glass in our DFT code, once with HSE06 and twice with dielectric-dependent PBE0, 6 runs (119 atoms): 256 to 928 s each on 16 vCPUs (AMD EPYC, Intel Xeon).", "melt and quench of the insulator on the channel with PET-MAD, 10 runs (292 atoms): 1,100 to 2,291 s each on 16 vCPUs (AMD EPYC).", "r²SCAN relaxation of the stack in our DFT code, 10 runs (388 atoms): 215 to 598 s each on 16 vCPUs (AMD EPYC, Intel Xeon)."]}